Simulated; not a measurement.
{"formula": "AmSn3I8", "space_group": "P3m1", "property": "band gap", "method": {"name": "HSE06, without phonons or spin–orbit coupling", "program": "our DFT code", "known_error": "We have no test on such magnets, and in our tests on four magnetic dioxides of actinides HSE06 missed the measured gap by 0.3 eV on average."}, "notes": ["With americium this gap may depend on the code: in our one test, of its diiodide, VASP's was 0.4 eV narrower than our DFT code's.", "Spin–orbit coupling, which is left out, splits the 5f bands of americium, and may change this gap markedly.", "HSE06 with spin–orbit coupling isn't set up here for magnets.", "The remaining notes are on the crystal's structure and ground state.", "Nearly all the compounds of Am from which the hull is built are copies of like elements' compounds, so a missing competing phase is likelier than usual.", "A partly filled 5f shell has several states in r²SCAN, and a calculation can end in one that is up to 0.1 eV per atom above the lowest, with another gap and another ranking of the magnetic orders. In our tests against measurement, r²SCAN bound trivalent americium too weakly, by about 0.8 eV for each Am atom, and tetravalent by 0.4. So it can make americium divalent where it really isn't.", "The ground state's moments on americium are the spins alone, without the orbital moments that spin–orbit coupling brings. In trivalent americium, the usual kind, the orbital moment cancels the spin, so americium may really have no moment.", "r²SCAN puts the filled 5f levels of americium too high and the empty ones too low, so the real gap may be much wider than r²SCAN's, as it was by 1.5 to 2 eV in our tests of three dioxides.", "The ground state's two gaps alone don't show whether spin–orbit coupling has inverted the bands.", "r²SCAN+rVV10 can choose the wrong magnetic order, or give one to a crystal that really has none."], "caution": "The crystal's structure or ground state is in some doubt; see the notes after the results.", "values": {"band_gap_eV": 1.36, "gap_type": "direct", "valence_top_at": "A", "conduction_bottom_at": "A", "least_direct_gap_eV": 1.36, "band_gap_with_spin_orbit_eV": null}, "structure": {"cell": {"a": 4.496, "c": 28.167}, "sites": [["Am", "1a", 0, 0, 0], ["Sn", "1a", 0, 0, 0.251], ["Sn", "1b", "1/3", "2/3", 0.5], ["Sn", "1b", "1/3", "2/3", 0.7485], ["I", "1a", 0, 0, 0.4343], ["I", "1a", 0, 0, 0.6828], ["I", "1b", "1/3", "2/3", 0.1853], ["I", "1b", "1/3", "2/3", 0.933], ["I", "1c", "2/3", "1/3", 0.067], ["I", "1c", "2/3", "1/3", 0.3166], ["I", "1c", "2/3", "1/3", 0.5657], ["I", "1c", "2/3", "1/3", 0.8141]], "relaxed_in": "r²SCAN+rVV10", "starting_structure": "a guess, made by putting other elements into another crystal's structure, with its cell estimated from like compounds, by learned potentials and a fit to DFT's volumes"}, "ground_state": {"method": "r²SCAN+rVV10", "program": "our DFT code", "energy_above_hull_meV_per_atom": 8, "band_gap_eV": 0.42, "band_gap_with_spin_orbit_eV": 0.08, "magnetic_order": "ferromagnetic", "kind_of_order_is_decided_in_this_method": false}, "notes_on_the_results": {"notes": ["Both edges belong to the majority spin.", "The remaining notes are on the crystal's structure and ground state.", "The magnetic order is undecided, since the lowest states are too close to rank with confidence."]}, "run_times": {"this_property": ["Our DFT code, HSE06 single point with band energies (12 atoms, 25 k-points, bands at 5 k-points, spin-polarised): 8.6 min on 16 vCPUs (Intel Xeon).", "Our DFT code, PBEsol+U single point (12 atoms, 16 k-points, spin-polarised): 89 s on 4 vCPUs (Intel Xeon).", "Our DFT code, HSE06 single point (12 atoms, 25 k-points, spin-polarised): 4.5 min on 16 vCPUs (Intel Xeon).", "Together these used 3.6 vCPU-hours."]}}